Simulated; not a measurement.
{"formula": "Ta5N6", "space_group": "P6_3/mcm", "property": "dilute substitutional solute", "of": {"solute": "Si"}, "method": {"name": "r²SCAN supercell, relaxed in a fixed cell and corrected for its strain", "program": "dft", "known_error": "In pure non-magnetic metals, plain r²SCAN missed 22 measured heats of solution by 0.13 eV on average and up to 0.5, 32 changes of volume by 0.6 Å³ and up to 3.8, with transition metals' the worst, and 18 bindings with a vacancy by 0.07 eV and up to 0.2, and all three heats at saturation were 0.3 to 0.7 eV too high; no compound was checked."}, "notes": ["One atom of Si took the place of one of Ta or N in a supercell of 88 atoms that repeats every 10.4 Å, and the atoms were relaxed in the fixed cell. Each of three unlike sites was calculated.", "An element's sites are numbered in the order in which the structure lists them.", "The values leave out spin–orbit coupling."], "values": {"replaces": "Ta", "site": ["Ta", "4d", "1/3", "2/3", 0], "heat_of_solution_from_its_element_eV": 0.32, "chemical_potential_of_the_replaced_atom_for_that_heat_from_its_element_eV": -1.7, "heat_of_solution_at_saturation_eV": 1.95, "change_of_volume_Å3_per_solute_atom": -4.9}, "structure": {"cell": {"a": 5.185, "c": 10.421}, "sites": [["Ta", "4d", "1/3", "2/3", 0], ["Ta", "6g", 0.3241, 0, 0.25], ["N", "12k", 0.3414, 0, 0.6214]], "relaxed_in": "r²SCAN", "starting_structure": "a measured one from the Crystallography Open Database"}, "ground_state": {"method": "r²SCAN", "program": "dft", "energy_above_hull_meV_per_atom": 18, "magnetic_order": "none"}, "notes_on_the_results": {"notes": ["Its heat of solution on Ta1 is 0.32 eV, counted from Si (space group Fd-3m). By these energies the host can't form from its gas at 1000 K and 1 bar, so that is in the growth that needs the least of it, with a chemical potential, counted from the element at 0 K, of −1.70 eV for Ta, in equilibrium with solid TaN from the Materials Project and solid Ta₃N₅ from the Materials Project. The heat would be 2.48 eV on Ta2 and 3.82 eV on N. At saturation the heat on Ta1 is 1.95 eV, with chemical potentials, counted from the elements at 0 K, of −1.63 eV for Si and −1.70 eV for Ta, in equilibrium with solid TaN from the Materials Project, solid Ta₃N₅ from the Materials Project and solid Si₃N₄ from the Materials Project. The higher the heat at saturation, the less dissolves.", "With the Si on Ta1, relaxing moves the nearest atoms: 6 N by 0.16 Å inwards. The Si stays on the site, and as nearest neighbours has 6 N at 1.96 Å. By the cell's stress and the host's bulk modulus, each atom of Si would shrink the crystal by 4.9 Å³, or 44% of a mean atom's volume. For the fixed cell's strain, 0.02 eV has been taken off its energy there. This state has no moments, and no run started with one on the solute.", "On Ta2 the Si would change the volume by +2.2 Å³, ends 0.73 Å off the site, and has 3 N at 1.77 to 1.82 Å. On N it would change the volume by +7.0 Å³, ends 0.84 Å off the site, and has 4 Ta at 2.36 to 2.39 Å and 4 N at 2.54 to 2.71 Å.", "No site between the atoms was calculated. Each cell was relaxed again after the Si had been pushed 0.3 Å off its place, so that no symmetry could hold it. That lowered the cell's energy by 0.74 eV for the lone Si on Ta2, and the results above are for that form. A lower form may still have been missed. Zero-point motion and the entropy of vibrations are left out."]}, "run_times": {"this_property": ["Choice of a supercell: 2 s on 16 vCPUs (Intel Xeon).", "r²SCAN single point (22 atoms, 864 k-points): 8 s on 16 vCPUs (AMD EPYC 9R45).", "r²SCAN single point, 2 runs (22 atoms, 864 k-points): 18 to 36 s each on 4 vCPUs.", "r²SCAN relaxation in a fixed cell, 10 runs (88 atoms, 3×3×3 k-mesh): from 50 s (4 steps) to 2.9 min (9 steps) on 16 vCPUs (AMD EPYC), summing to 18 min.", "r²SCAN single point, 8 runs (88 atoms): from 67 s (3×3×3 k-mesh, spin-polarised) to 7.1 min (6×6×6 k-mesh) on 16 vCPUs (AMD EPYC), summing to 27 min.", "Together these used 12 vCPU-hours.", "Its runs, timed or not, include those on the perfect crystal, but not any shared ones behind its elements' energies and its competing phases."]}}